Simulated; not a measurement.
{"formula": "Ta2VRh9", "space_group": "P4/mmm", "property": "electric field gradients and quadrupole couplings", "method": {"name": "r²SCAN", "program": "dft", "known_error": "In our tests on 74 crystals, 83 quadrupole couplings of various elements lay typically 10% from the measured ones, and within 25% four times in five, though small ones can be far off."}, "notes": ["The gradients are for atoms at rest. Vzz is the tensor's principal value of largest size. A coupling is the size of eQVzz/h, for the isotope's tabulated quadrupole moment Q (Stone, IAEA, INDC(NDS)-0833, 2021). A site's number counts its element's sites in the structure's order.", "Spin–orbit coupling is left out, which can move the gradients at and beside Ta. In our tests it moved some heavy elements' by next to nothing, and Bi's in Bi₂Se₃ by over half."], "caution": "Some of these results are doubtful; see the notes after them.", "values": {"sites": {"Ta": {"Vzz_1e21_V_per_m2": -0.51, "asymmetry": 0.0, "isotope": "181Ta", "quadrupole_coupling_size_MHz": 39.2, "highest_NQR_line_MHz": 8.4}, "V": {"Vzz_1e21_V_per_m2": 0.18, "asymmetry": 0.0, "Vzz_axis": "along c", "isotope": "51V", "quadrupole_coupling_size_MHz": 0.229, "highest_NQR_line_MHz": 0.049}, "Rh1": {"Vzz_1e21_V_per_m2": -2.65, "asymmetry": 0.0}, "Rh2": {"Vzz_1e21_V_per_m2": -3.21, "asymmetry": 0.24}, "Rh3": {"Vzz_1e21_V_per_m2": -3.37, "asymmetry": 0.0}, "Rh4": {"Vzz_1e21_V_per_m2": -2.83, "asymmetry": 0.13}}}, "structure": {"cell": {"a": 3.836, "c": 11.497}, "sites": [["Ta", "2g", 0, 0, 0.3311], ["V", "1a", 0, 0, 0], ["Rh", "1c", 0.5, 0.5, 0], ["Rh", "2e", 0, 0.5, 0.5], ["Rh", "2h", 0.5, 0.5, 0.3312], ["Rh", "4i", 0, 0.5, 0.1608]], "relaxed_in": "r²SCAN", "starting_structure": "a calculated one from the Alexandria database"}, "ground_state": {"method": "r²SCAN", "program": "dft", "energy_above_hull_meV_per_atom": 8, "magnetic_order": "none"}, "notes_on_the_results": {"notes": ["At V, a coarser mesh of k-points changes the gradient by 8%.", "By Löwdin's projections, V's d orbitals hold 3.76 electrons, and dxy + dx²−y² − (dxz + dyz)/2 − dz² is +0.01, with z along the axis of Vzz. These counts move charge from anions to cations, so they compare only between sites with like neighbours, and to about 0.03 electron. A positive imbalance makes Vzz more positive, but uneven p orbitals, which aren't counted, often outweigh it.", "At Ta, Rh1, Rh2, Rh3 and Rh4, a coarser mesh of k-points may change the gradient by up to a quarter, or by 0.04 × 10²¹ V/m² where it is small."]}, "run_times": {"this_property": ["r²SCAN single point with electric field gradients (12 atoms, 1,152 k-points): 15 s on 16 vCPUs (AMD EPYC).", "r²SCAN single point with electric field gradients (12 atoms, 486 k-points): 27 s on 4 vCPUs (AMD EPYC).", "r²SCAN single point (12 atoms, 486 k-points): 38 s on 4 vCPUs (AMD EPYC).", "Together these used 8.3 vCPU-minutes."]}}